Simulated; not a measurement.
{"formula": "CeMnAsO", "space_group": "P4/nmm", "property": "Bader charges", "method": {"name": "r²SCAN, with Bader's analysis of the density", "program": "our DFT code", "known_error": "In our tests on over 100 crystals, our DFT code's and VASP's mean charges of an element differed by 0.01 e in the median, and by about 0.3 e at most, in perchlorates, where our DFT code's match a calculation with all the electrons."}, "notes": ["A Bader charge is not an oxidation state: in a salt it's usually smaller, and in an alloy it also counts how the atoms share the space.", "Our own script averages the atoms' charges, and gives any maximum of the density on a bond between two like atoms of a non-metal or metalloid to those atoms.", "The remaining notes are on the crystal's structure and ground state.", "r²SCAN leaves the 4f electron of trivalent Ce at the Fermi level, which can make an insulator a metal. A partly filled 4f shell has several states in r²SCAN, and a calculation can end in one that is up to 0.1 eV per atom above the lowest.", "Beside the open 4f shell of trivalent Ce, Eu or Yb, the gap in r²SCAN usually opens at the 4f levels, and was 4 to 8 times too narrow in our tests on five oxides.", "r²SCAN can choose the wrong magnetic order, or give one to a crystal that really has none."], "caution": "The crystal's structure or ground state is in some doubt; see the notes after the results.", "values": {"mean_charges_e": {"Ce": 2.0, "Mn": 0.74, "As": -1.42, "O": -1.33}, "mean_basin_volumes_Å3": {"Ce": 19.0, "Mn": 13.7, "As": 28.4, "O": 13.0}}, "structure": {"origin_choice": 2, "cell": {"a": 4.082, "c": 8.903}, "sites": [["Ce", "2c", 0.25, 0.25, 0.3672], ["Mn", "2a", 0.75, 0.25, 0], ["As", "2c", 0.25, 0.25, 0.8307], ["O", "2b", 0.75, 0.25, 0.5]], "relaxed_in": "r²SCAN", "starting_structure": "a calculated one from the Materials Project"}, "ground_state": {"method": "r²SCAN", "program": "our DFT code", "energy_above_hull_meV_per_atom": 0, "magnetic_order": "antiferromagnetic"}, "notes_on_the_results": {"notes": ["The remaining notes are on the crystal's structure and ground state.", "In its magnetic order, a distortion shifts atoms by up to 0.02 Å, which is averaged out in the structure that is given."]}, "run_times": {"this_property": ["Our DFT code, r²SCAN single point with Bader charges (8 atoms, 252 k-points, spin-polarised): 2.7 min on 4 vCPUs (AMD EPYC)."]}}